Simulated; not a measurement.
{"formula": "CdPt3O6", "space_group": "Cmmm", "property": "elastic stiffness", "method": {"name": "r²SCAN, from the stresses under strains of about 1% with the atoms relaxed, at 0 K", "program": "dft", "known_error": "In our tests of r²SCAN on semiconductors and insulators without moments, the bulk modulus was typically 6% from the measured one (167 crystals), and the shear modulus 4%, mostly too high (57)."}, "notes": ["The constants are the independent ones, in Voigt's notation, with x along a and y in the plane of a and b.", "The first three moduli are a polycrystal's, as Hill's means of Reuss's and Voigt's bounds, and they give the sound speeds and the Debye temperature. The hydrostatic bulk modulus is a single crystal's, in the limit of zero pressure. The minimum conductivity is Cahill's estimate of what vibrations alone would carry in the same solid fully disordered, at high temperature, and isn't the crystal's.", "An elastically stable crystal can still have unstable vibrations.", "The values leave out spin–orbit coupling.", "The remaining notes are on the crystal's structure and ground state.", "The gap of an oxide of Zn, Cd, In or tetravalent Sn in r²SCAN is often half the real one."], "values": {"bulk_modulus_GPa": 220, "shear_modulus_GPa": 77.1, "young_modulus_GPa": 207, "poisson_ratio": 0.34, "elastically_stable": true, "elastic_constants_GPa": {"C11": 382, "C12": 184, "C13": 129, "C22": 353, "C23": 157, "C33": 318, "C44": 43.0, "C55": 57.4, "C66": 120}, "density_g_per_cm3": 11.2, "hydrostatic_bulk_modulus_GPa": 218, "bulk_modulus_bounds_GPa": [218, 221], "shear_modulus_bounds_GPa": [71.3, 82.9], "universal_anisotropy_index": 0.83, "bulk_over_shear_modulus": 2.85, "young_moduli_along_x_y_z_GPa": [277, 232, 240], "linear_compressibilities_along_x_y_z_per_TPa": [1.35, 1.25, 1.99], "longitudinal_sound_speed_km_per_s": 5.36, "transverse_sound_speed_km_per_s": 2.62, "mean_sound_speed_km_per_s": 2.94, "debye_temperature_K": 386, "minimum_lattice_thermal_conductivity_W_per_m_K": 1.1}, "structure": {"cell": {"a": 7.224, "b": 10.195, "c": 3.188}, "sites": [["Cd", "2a", 0, 0, 0], ["Pt", "2b", 0.5, 0, 0], ["Pt", "4f", 0.25, 0.25, 0.5], ["O", "4j", 0, 0.1624, 0.5], ["O", "8p", 0.2061, 0.3705, 0]], "relaxed_in": "r²SCAN", "starting_structure": "a calculated one from the Materials Project"}, "ground_state": {"method": "r²SCAN", "program": "dft", "energy_above_hull_meV_per_atom": 0, "magnetic_order": "none"}, "run_times": {"this_property": ["r²SCAN relaxation in a fixed cell for the elastic constants, 6 runs (10 atoms, 2,541 k-points): from 95 s (3 steps) to 2.2 min (4 steps) on 16 vCPUs (AMD EPYC), summing to 11 min."]}}